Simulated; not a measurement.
{"formula": "Na3OsBr8", "space_group": "C222", "property": "orbital make-up of the electronic states", "method": {"name": "r²SCAN+rVV10, with Löwdin's projections of the states", "program": "our DFT code", "known_error": "In our tests on 61 crystals, our DFT code and VASP agreed within 0.05 eV on a centre and 1 point on a share nine times in ten, but another choice of orbitals often changes a share by 10 to 60% of itself, and typically moves a centre by 0.1 eV, or by 0.3 for an early metal's d and 0.7 for a metal's p."}, "notes": ["Our DFT code projects the states on free atoms' orbitals, made orthogonal by Löwdin's method, and our own script averages over energy, so counts and shares are approximate.", "A shell's centre is the mean energy of the middle 80% of its filled states, over all its element's atoms, and its marks are the means around their 10% and 90% points. Its count includes its share of the bonds, so a formally empty shell has one too.", "Energies are from the Fermi level, and states are counted down to −12 eV, or −17 for Br 4p. A shell may have gaps between its marks, so its centre is a mean and needn't be a level. Weight in a distant band can pull a mark far out, and the centre too.", "Densities of states are of both spins, and are converged to about 5%, except beside narrow peaks and in dips. Those at the Fermi level are averaged over about 0.1 eV, so beside a steep edge they take in its tail.", "The rest of the states lies in shells that aren't named, such as most elements' outer s, or in no orbital, as between the atoms. Most metals' empty p shells aren't projected on, so their neighbours' counts and shares take in part of that weight.", "These states are calculated without spin–orbit coupling, which would split Br 4p and Os 5d.", "The remaining notes are on the crystal's structure and ground state.", "Without a U, r²SCAN+rVV10 can turn an insulating oxide or halide with moments into a metal.", "The magnetic orders were compared without spin–orbit coupling, which is strong on Os, and can change which is lowest.", "r²SCAN+rVV10 can give a metal moments that are too large, or that the real one lacks, and can choose the wrong order."], "caution": "The crystal's structure or ground state is in some doubt; see the notes after the results.", "values": {"filled_shells": {"Os 5d": {"electrons_per_atom": 6.1, "centre_eV": -4.17, "lower_mark_eV": -5.2, "upper_mark_eV": -1.3}, "Br 4p": {"electrons_per_atom": 5.4, "centre_eV": -2.18, "lower_mark_eV": -4.6, "upper_mark_eV": -0.8}}, "states_at_the_fermi_level_per_eV_per_atom": 0.4, "mean_states_per_eV_per_atom_in_ranges_from_the_fermi_level": {"−1.5 to 0 eV": 0.9, "−0.3 to 0 eV": 0.33, "0 to 0.3 eV": 0.83, "0 to 1.5 eV": 0.17}, "shares_at_the_fermi_level_percent": {"Br 4p": 71, "Os 5d": 28, "the rest": 1}, "states_at_the_fermi_level_per_eV_per_atom_of_its_element": {"Os 5d": 1.34, "Br 4p": 0.43}}, "structure": {"cell": {"a": 7.849, "b": 10.825, "c": 8.388}, "sites": [["Na", "2a", 0, 0, 0], ["Na", "4k", 0.25, 0.25, 0.7709], ["Os", "2d", 0, 0, 0.5], ["Br", "4g", 0, 0.263, 0], ["Br", "4h", 0, 0.2285, 0.5], ["Br", "8l", 0.2261, 0.0094, 0.2934]], "relaxed_in": "r²SCAN+rVV10", "starting_structure": "a calculated one from the Alexandria database"}, "ground_state": {"method": "r²SCAN+rVV10", "program": "our DFT code", "energy_above_hull_meV_per_atom": 86, "magnetic_order": "antiferromagnetic", "kind_of_order_is_decided_in_this_method": false}, "notes_on_the_results": {"notes": ["Within 1.5 eV of the Fermi level the density of states, per eV and atom and averaged over about 0.1 eV, is highest (1.72) at −0.90 eV. It stays above half of that from −2.53 to −0.68 eV, which reaches beyond those 1.5 eV. Within 1.5 eV of the Fermi level it is lowest (0.000) at +1.05 eV.", "The remaining notes are on the crystal's structure and ground state.", "The magnetic order is undecided, since the lowest states are too close to rank with confidence.", "Spin–orbit coupling takes the ground state's density of states at the Fermi level from 0.40 to 0.59 per eV per atom. So large a change may come from a sharp peak, and is then unreliable."]}, "run_times": {"this_property": ["Our DFT code, r²SCAN+rVV10 single point with density of states (24 atoms, 100 k-points, 432-point k-mesh for the density of states, spin-polarised): 7.2 min on 16 vCPUs (Intel Xeon)."]}}